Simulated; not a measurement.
{"formula": "Cd3ZnO4", "space_group": "Pmn2_1", "property": "point defect", "of": {"defect": "O vacancy", "site": ["O", "4b", 0.233, 0.6771, 0.6003]}, "method": {"name": "HSE06 supercell at one k-point, with the atoms held where r²SCAN left them after a search in PBEsol, and corrected for its size", "program": "VASP 6.6.1, with our DFT code for the band gap and the permittivities, and pydefect 0.10.1 for the correction", "known_error": "Seven anion vacancies' levels were 0.5 eV from measured ones on average."}, "notes": ["The remaining notes are on the crystal's structure and ground state.", "The gap of an oxide of Zn, Cd, In or tetravalent Sn in r²SCAN is often half the real one."], "caution": "Some of these results are doubtful; see the notes after them.", "values": {"host_band_gap_eV": 1.3, "stable_charges": [2, 0], "further_charges_may_be_stable": true, "transition_levels": [{"charges": "+2/0", "above_valence_band_eV": 1.19, "below_conduction_band_eV": 0.11}]}, "structure": {"cell": {"a": 7.052, "b": 6.117, "c": 5.57}, "sites": [["Cd", "2a", 0, 0.1581, 0], ["Cd", "4b", 0.2477, 0.3307, 0.498], ["Zn", "2a", 0, 0.8292, 0.4963], ["O", "2a", 0, 0.1361, 0.6028], ["O", "2a", 0, 0.8259, 0.1433], ["O", "4b", 0.233, 0.6771, 0.6003]], "relaxed_in": "r²SCAN", "starting_structure": "a calculated one from the Alexandria database"}, "ground_state": {"method": "r²SCAN", "program": "our DFT code", "energy_above_hull_meV_per_atom": 62, "magnetic_order": "none"}, "notes_on_the_results": {"notes": ["Charges from +2 to 0 were calculated, in a supercell of 64 atoms whose images lie 10.9 Å apart. There, at one mean-value k-point, away from Γ, VASP relaxed nine defect structures with PBEsol, and then, with r²SCAN, the best at each charge that the defect held. A relaxation stops, often at its first step in the second functional, once it is predicted to gain under 4 meV more in the first or 8 meV in the second, and that gain is counted. One that runs out of steps may have up to 50 meV left. The size correction (after Kumagai and Oba) uses a static permittivity of 10.8 to 11.8 by axis, from our DFT code's perturbation theory with r²SCAN. That functional gives this crystal a direct gap of only 0.27 eV, so the permittivity is a rough one, from a coarse k-mesh that avoids the points of high symmetry. Of three sites it is on the one that is lowest at a charge of +2, by 0.06 and 0.07 eV in PBEsol. Its other charges were started only there, and on another site its levels may differ.", "VASP then ran HSE06 on three of the defect's structures and on the perfect cell, with the atoms held. Those are the states that were stable in r²SCAN or might become so, and the hybrid hasn't tested any other charge. The valence-band top is the perfect cell's highest level, moved by r²SCAN's step from its k-point to the true top, and the gap of 1.3 eV is HSE06's by our DFT code.", "As the Fermi level rises through the gap, the defect's charge goes from +2 to 0. (+2/0) lies 1.19 eV above the valence-band top and 0.11 eV below the conduction-band bottom. It takes more than one electron at once, but there the charge +1 lies 0.06 eV higher by a hydrogen-like estimate, so near that a negative U isn't shown. No negative state was found to be stable in the gap.", "Counting from the valence-band top, the study from r²SCAN's energies, in the same gap, has (+2/0) at 1.14 eV.", "At a charge of +2, its nearest Zn (at first 1.98 Å away) moves about 0.5 Å outwards, and its 3 nearest Cd (at first 2.21 Å away) move about 0.45 Å outwards. At a charge of 0, its nearest Zn (at first 1.98 Å away) moves about 0.3 Å outwards, and its 3 nearest Cd (at first 2.21 Å away) move about 0.3 Å inwards.", "No run was made at a negative charge, since the search stops where PBEsol shows no level of the defect's own for more electrons, so such a state isn't ruled out."]}, "run_times": {"this_property": ["Our DFT code, r²SCAN single point (16 atoms, 48 k-points): 9 s on 4 vCPUs (AMD EPYC 9R45).", "Our DFT code, HSE06 single point (16 atoms, 64 k-points): 3.6 min on 16 vCPUs (AMD EPYC 7R43).", "Our DFT code, r²SCAN single point with band energies (16 atoms, 72 k-points, bands at 4 k-points): 23 s on 4 vCPUs (Intel Xeon 6975P-C).", "Our DFT code, r²SCAN DFPT permittivity and Born charges with their ground state (16 atoms, 36 k-points): 8.4 min on 4 vCPUs (AMD EPYC 9R45).", "Our DFT code, r²SCAN DFPT Γ-point phonons with their ground state (16 atoms, 36 k-points): 23 min on 16 vCPUs (AMD EPYC).", "pydefect, finite-size charge corrections, 10 runs: 2 to 4 s each on 4 vCPUs, summing to 30 s.", "Its runs, timed or not, include those on the perfect crystal, and the semilocal search for the defect's structures."]}}